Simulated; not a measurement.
{"series": "Gases splitting across C=C in hydrogenated amorphous carbon (a-C:H) with 36% H", "what_changes": "the gas", "about": "These values are gathered from the members' own records, and the series may have further members that aren't given here. A pair of members is compared in the methods that have both. The methods disagree on it if two put it in opposite orders, each by more than any stated margin, and it's otherwise too close to tell if one is within that margin. Signs are counted likewise. A percentage is null where the mean size is within the margin. Agreement between methods doesn't show that they're right.", "quantities": [{"quantity": "the lowest top over the free gas, in eV"}, {"quantity": "the barrier at the bond with the lowest top, in eV", "methods_and_checks": ["Plane-wave PAW DFT in VASP 6.6.1, at Γ, in periodic amorphous cells with no surface, which a learned potential quenched or annealed and DFT relaxed. The learned potential PET-MAD searched the bonds, and r²SCAN+rVV10 repeated a few. The other methods are single points at its structures. A molecule H–Y splits across a bond M–X, to give M–Y and X–H. It reacts, with no second one to help it, and energies have no zero-point term. A top is a path's highest saddle, and its barrier counts from the lowest minimum found before it, inside the film. A lowest value is among the few bonds that DFT repeated, and a typical one is a mean over about three near the potential's median. Energies over the free gas include the strain of making room in a cell of fixed volume, which a surface would spare, and which can outweigh the bonds' own energies in a dense film or for a large molecule. At a metal, Y usually ends among several cations, of which M is only one and needn't be the nearest, so a film's different bonds can give much the same products. In a silicate X may have no second Si, so that the reaction there cuts no bridge between two Si. These reactions missed our thin check against measurements: the lowest energies of reaction were about 1.1 eV (530%) too low, the measured ones lay between our lowest and typical ones, and one of three orders was wrong. In small molecules all four functionals put such tops about 0.2 eV (15%) under CCSD(T)'s, so their agreement doesn't bound the error. A typical value is also unsure by about 0.2 eV (11 to 27%), from the choice of bonds. In films with a metal, a harder search moved values by up to 0.4 eV (about half their size), and a large molecule's typical ones by far more."], "members": [{"member": "H₂", "note": "Of the 7 bonds studied, the molecule splits at another bond first at 2. M and X stay bonded. ", "r²SCAN+rVV10": 1.81, "r²SCAN": 1.84, "rev-vdW-DF2": 1.79, "PBE0-D3(BJ)": 2.08}, {"member": "NH₃", "note": "M and X stay bonded.", "r²SCAN+rVV10": 2.09, "r²SCAN": 2.11, "rev-vdW-DF2": 2.0, "PBE0-D3(BJ)": 2.06}, {"member": "H₂O", "note": "M and X stay bonded.", "r²SCAN+rVV10": 1.8, "r²SCAN": 1.82, "rev-vdW-DF2": 1.69, "PBE0-D3(BJ)": 2.0}, {"member": "HF", "note": "M and X stay bonded.", "r²SCAN+rVV10": 0.92, "r²SCAN": 0.94, "rev-vdW-DF2": 0.87, "PBE0-D3(BJ)": 1.12}, {"member": "HCl", "note": "Of the 6 bonds studied, the molecule gives its H to M first at 1. M and X stay bonded.", "r²SCAN+rVV10": 0.58, "r²SCAN": 0.59, "rev-vdW-DF2": 0.57, "PBE0-D3(BJ)": 0.77}, {"member": "HBr", "note": "Of the 6 bonds studied, the molecule gives its H to M first at 1. It counts from a minimum at which the reaction has already begun. M and X stay bonded.", "r²SCAN+rVV10": 1.13, "r²SCAN": 1.12, "rev-vdW-DF2": 1.18, "PBE0-D3(BJ)": 0.97}], "agreement": {"margin": 0.1, "all methods": {"on_each_member's_sign": {"agree": 6, "disagree": 0}, "on_each_pair's_order": {"agree": 11, "disagree": 1, "too_close_to_tell": 3}}, "r²SCAN against r²SCAN+rVV10": {"on_each_member's_sign": {"agree": 6, "disagree": 0}, "on_each_pair's_order": {"agree": 14, "disagree": 0, "too_close_to_tell": 1}, "mean_difference": 0.015, "mean_absolute_difference_as_percent_of_the_mean_size": 1.3, "mean_absolute_difference_in_changes_between_members_as_percent_of_their_mean_size": 2.1}, "rev-vdW-DF2 against r²SCAN+rVV10": {"on_each_member's_sign": {"agree": 6, "disagree": 0}, "on_each_pair's_order": {"agree": 14, "disagree": 0, "too_close_to_tell": 1}, "mean_difference": -0.0383, "mean_absolute_difference_as_percent_of_the_mean_size": 4.0, "mean_absolute_difference_in_changes_between_members_as_percent_of_their_mean_size": 9.8}, "PBE0-D3(BJ) against r²SCAN+rVV10": {"on_each_member's_sign": {"agree": 6, "disagree": 0}, "on_each_pair's_order": {"agree": 11, "disagree": 1, "too_close_to_tell": 3}, "mean_difference": 0.112, "mean_absolute_difference_as_percent_of_the_mean_size": 12.6, "mean_absolute_difference_in_changes_between_members_as_percent_of_their_mean_size": 26.2}}}, {"quantity": "the lowest energy of reaction, in eV", "methods_and_checks": ["Plane-wave PAW DFT in VASP 6.6.1, at Γ, in periodic amorphous cells with no surface, which a learned potential quenched or annealed and DFT relaxed. The learned potential PET-MAD searched the bonds, and r²SCAN+rVV10 repeated a few. The other methods are single points at its structures. A molecule H–Y splits across a bond M–X, to give M–Y and X–H. It reacts, with no second one to help it, and energies have no zero-point term. A top is a path's highest saddle, and its barrier counts from the lowest minimum found before it, inside the film. A lowest value is among the few bonds that DFT repeated, and a typical one is a mean over about three near the potential's median. Energies over the free gas include the strain of making room in a cell of fixed volume, which a surface would spare, and which can outweigh the bonds' own energies in a dense film or for a large molecule. At a metal, Y usually ends among several cations, of which M is only one and needn't be the nearest, so a film's different bonds can give much the same products. In a silicate X may have no second Si, so that the reaction there cuts no bridge between two Si. These reactions missed our thin check against measurements: the lowest energies of reaction were about 1.1 eV (530%) too low, the measured ones lay between our lowest and typical ones, and one of three orders was wrong. In small molecules all four functionals put such tops about 0.2 eV (15%) under CCSD(T)'s, so their agreement doesn't bound the error. A typical value is also unsure by about 0.2 eV (11 to 27%), from the choice of bonds. In films with a metal, a harder search moved values by up to 0.4 eV (about half their size), and a large molecule's typical ones by far more."], "members": [{"member": "H₂", "note": "M and X stay bonded.", "r²SCAN+rVV10": -1.75, "r²SCAN": -1.67, "rev-vdW-DF2": -1.59, "PBE0-D3(BJ)": -1.84}, {"member": "NH₃", "note": "M and X stay bonded.", "r²SCAN+rVV10": -1.06, "r²SCAN": -0.8, "rev-vdW-DF2": -0.93, "PBE0-D3(BJ)": -1.09}, {"member": "H₂O", "note": "M and X stay bonded.", "r²SCAN+rVV10": -0.93, "r²SCAN": -0.7, "rev-vdW-DF2": -0.76, "PBE0-D3(BJ)": -0.93}, {"member": "HF", "note": "M and X stay bonded.", "r²SCAN+rVV10": -1.34, "r²SCAN": -1.18, "rev-vdW-DF2": -1.16, "PBE0-D3(BJ)": -1.29}, {"member": "HCl", "note": "M and X stay bonded.", "r²SCAN+rVV10": -1.66, "r²SCAN": -1.34, "rev-vdW-DF2": -1.54, "PBE0-D3(BJ)": -1.7}, {"member": "HBr", "note": "M and X stay bonded.", "r²SCAN+rVV10": -1.81, "r²SCAN": -1.44, "rev-vdW-DF2": -1.71, "PBE0-D3(BJ)": -1.89}], "agreement": {"margin": 0.1, "all methods": {"on_each_member's_sign": {"agree": 6, "disagree": 0}, "on_each_pair's_order": {"agree": 11, "disagree": 1, "too_close_to_tell": 3}}, "r²SCAN against r²SCAN+rVV10": {"on_each_member's_sign": {"agree": 6, "disagree": 0}, "on_each_pair's_order": {"agree": 11, "disagree": 0, "too_close_to_tell": 4}, "mean_difference": 0.237, "mean_absolute_difference_as_percent_of_the_mean_size": 16.6, "mean_absolute_difference_in_changes_between_members_as_percent_of_their_mean_size": 28.9}, "rev-vdW-DF2 against r²SCAN+rVV10": {"on_each_member's_sign": {"agree": 6, "disagree": 0}, "on_each_pair's_order": {"agree": 13, "disagree": 0, "too_close_to_tell": 2}, "mean_difference": 0.143, "mean_absolute_difference_as_percent_of_the_mean_size": 10.1, "mean_absolute_difference_in_changes_between_members_as_percent_of_their_mean_size": 8.5}, "PBE0-D3(BJ) against r²SCAN+rVV10": {"on_each_member's_sign": {"agree": 6, "disagree": 0}, "on_each_pair's_order": {"agree": 13, "disagree": 0, "too_close_to_tell": 2}, "mean_difference": -0.0317, "mean_absolute_difference_as_percent_of_the_mean_size": 3.4, "mean_absolute_difference_in_changes_between_members_as_percent_of_their_mean_size": 14.0}}}, {"quantity": "a typical top over the free gas, in eV", "methods_and_checks": ["Plane-wave PAW DFT in VASP 6.6.1, at Γ, in periodic amorphous cells with no surface, which a learned potential quenched or annealed and DFT relaxed. The learned potential PET-MAD searched the bonds, and r²SCAN+rVV10 repeated a few. The other methods are single points at its structures. A molecule H–Y splits across a bond M–X, to give M–Y and X–H. It reacts, with no second one to help it, and energies have no zero-point term. A top is a path's highest saddle, and its barrier counts from the lowest minimum found before it, inside the film. A lowest value is among the few bonds that DFT repeated, and a typical one is a mean over about three near the potential's median. Energies over the free gas include the strain of making room in a cell of fixed volume, which a surface would spare, and which can outweigh the bonds' own energies in a dense film or for a large molecule. At a metal, Y usually ends among several cations, of which M is only one and needn't be the nearest, so a film's different bonds can give much the same products. In a silicate X may have no second Si, so that the reaction there cuts no bridge between two Si. These reactions missed our thin check against measurements: the lowest energies of reaction were about 1.1 eV (530%) too low, the measured ones lay between our lowest and typical ones, and one of three orders was wrong. In small molecules all four functionals put such tops about 0.2 eV (15%) under CCSD(T)'s, so their agreement doesn't bound the error. A typical value is also unsure by about 0.2 eV (11 to 27%), from the choice of bonds. In films with a metal, a harder search moved values by up to 0.4 eV (about half their size), and a large molecule's typical ones by far more."], "members": [{"member": "H₂", "note": "It's over 3 bonds. M and X stay bonded at 3 of them.", "r²SCAN+rVV10": 3.05, "r²SCAN": 3.18, "rev-vdW-DF2": 3.0, "PBE0-D3(BJ)": 3.03}, {"member": "NH₃", "note": "It's over 3 bonds. M and X stay bonded at 3 of them.", "r²SCAN+rVV10": 3.22, "r²SCAN": 3.52, "rev-vdW-DF2": 3.16, "PBE0-D3(BJ)": 3.28}, {"member": "H₂O", "note": "It's over 3 bonds. M and X stay bonded at 3 of them.", "r²SCAN+rVV10": 2.56, "r²SCAN": 2.81, "rev-vdW-DF2": 2.53, "PBE0-D3(BJ)": 2.83}, {"member": "HF", "note": "It's over 3 bonds. M and X stay bonded at 3 of them.", "r²SCAN+rVV10": 1.74, "r²SCAN": 1.93, "rev-vdW-DF2": 1.77, "PBE0-D3(BJ)": 2.04}, {"member": "HCl", "note": "It's over 3 bonds. M and X stay bonded at 3 of them. A doubt at one of them: The path's stretches weren't all joined by saddles' own descents, so it may have a further hump.", "r²SCAN+rVV10": 2.04, "r²SCAN": 2.38, "rev-vdW-DF2": 2.0, "PBE0-D3(BJ)": 2.14}, {"member": "HBr", "note": "It's over 3 bonds. The potential found a path of this reaction's own at only 13 of 24 random bonds. M and X stay bonded at 3 of them.", "r²SCAN+rVV10": 1.7, "r²SCAN": 2.09, "rev-vdW-DF2": 1.69, "PBE0-D3(BJ)": 1.72}], "agreement": {"margin": 0.1, "all methods": {"on_each_member's_sign": {"agree": 6, "disagree": 0}, "on_each_pair's_order": {"agree": 13, "disagree": 1, "too_close_to_tell": 1}}, "r²SCAN against r²SCAN+rVV10": {"on_each_member's_sign": {"agree": 6, "disagree": 0}, "on_each_pair's_order": {"agree": 14, "disagree": 0, "too_close_to_tell": 1}, "mean_difference": 0.267, "mean_absolute_difference_as_percent_of_the_mean_size": 11.2, "mean_absolute_difference_in_changes_between_members_as_percent_of_their_mean_size": 14.9}, "rev-vdW-DF2 against r²SCAN+rVV10": {"on_each_member's_sign": {"agree": 6, "disagree": 0}, "on_each_pair's_order": {"agree": 14, "disagree": 0, "too_close_to_tell": 1}, "mean_difference": -0.0267, "mean_absolute_difference_as_percent_of_the_mean_size": 1.5, "mean_absolute_difference_in_changes_between_members_as_percent_of_their_mean_size": 4.8}, "PBE0-D3(BJ) against r²SCAN+rVV10": {"on_each_member's_sign": {"agree": 6, "disagree": 0}, "on_each_pair's_order": {"agree": 13, "disagree": 0, "too_close_to_tell": 2}, "mean_difference": 0.122, "mean_absolute_difference_as_percent_of_the_mean_size": 5.4, "mean_absolute_difference_in_changes_between_members_as_percent_of_their_mean_size": 19.8}}}, {"quantity": "a typical barrier, in eV", "methods_and_checks": ["Plane-wave PAW DFT in VASP 6.6.1, at Γ, in periodic amorphous cells with no surface, which a learned potential quenched or annealed and DFT relaxed. The learned potential PET-MAD searched the bonds, and r²SCAN+rVV10 repeated a few. The other methods are single points at its structures. A molecule H–Y splits across a bond M–X, to give M–Y and X–H. It reacts, with no second one to help it, and energies have no zero-point term. A top is a path's highest saddle, and its barrier counts from the lowest minimum found before it, inside the film. A lowest value is among the few bonds that DFT repeated, and a typical one is a mean over about three near the potential's median. Energies over the free gas include the strain of making room in a cell of fixed volume, which a surface would spare, and which can outweigh the bonds' own energies in a dense film or for a large molecule. At a metal, Y usually ends among several cations, of which M is only one and needn't be the nearest, so a film's different bonds can give much the same products. In a silicate X may have no second Si, so that the reaction there cuts no bridge between two Si. These reactions missed our thin check against measurements: the lowest energies of reaction were about 1.1 eV (530%) too low, the measured ones lay between our lowest and typical ones, and one of three orders was wrong. In small molecules all four functionals put such tops about 0.2 eV (15%) under CCSD(T)'s, so their agreement doesn't bound the error. A typical value is also unsure by about 0.2 eV (11 to 27%), from the choice of bonds. In films with a metal, a harder search moved values by up to 0.4 eV (about half their size), and a large molecule's typical ones by far more."], "members": [{"member": "H₂", "note": "It's over 3 bonds. M and X stay bonded at 3 of them.", "r²SCAN+rVV10": 3.05, "r²SCAN": 3.07, "rev-vdW-DF2": 3.0, "PBE0-D3(BJ)": 3.05}, {"member": "NH₃", "note": "It's over 3 bonds. M and X stay bonded at 3 of them.", "r²SCAN+rVV10": 3.33, "r²SCAN": 3.36, "rev-vdW-DF2": 3.18, "PBE0-D3(BJ)": 3.35}, {"member": "H₂O", "note": "It's over 3 bonds. M and X stay bonded at 3 of them.", "r²SCAN+rVV10": 2.72, "r²SCAN": 2.74, "rev-vdW-DF2": 2.56, "PBE0-D3(BJ)": 2.93}, {"member": "HF", "note": "It's over 3 bonds. M and X stay bonded at 3 of them.", "r²SCAN+rVV10": 1.74, "r²SCAN": 1.76, "rev-vdW-DF2": 1.67, "PBE0-D3(BJ)": 1.91}, {"member": "HCl", "note": "It's over 3 bonds. At 1 of them it counts from a minimum at which the reaction has already begun. M and X stay bonded at 3 of them. A doubt at one of them: The path's stretches weren't all joined by saddles' own descents, so it may have a further hump.", "r²SCAN+rVV10": 1.55, "r²SCAN": 1.55, "rev-vdW-DF2": 1.48, "PBE0-D3(BJ)": 1.59}, {"member": "HBr", "note": "It's over 3 bonds. The potential found a path of this reaction's own at only 13 of 24 random bonds. At 1 of them it counts from a minimum at which the reaction has already begun. M and X stay bonded at 3 of them.", "r²SCAN+rVV10": 1.83, "r²SCAN": 1.84, "rev-vdW-DF2": 1.76, "PBE0-D3(BJ)": 1.82}], "agreement": {"margin": 0.1, "all methods": {"on_each_member's_sign": {"agree": 6, "disagree": 0}, "on_each_pair's_order": {"agree": 14, "disagree": 0, "too_close_to_tell": 1}}, "r²SCAN against r²SCAN+rVV10": {"on_each_member's_sign": {"agree": 6, "disagree": 0}, "on_each_pair's_order": {"agree": 14, "disagree": 0, "too_close_to_tell": 1}, "mean_difference": 0.0167, "mean_absolute_difference_as_percent_of_the_mean_size": 0.7, "mean_absolute_difference_in_changes_between_members_as_percent_of_their_mean_size": 1.3}, "rev-vdW-DF2 against r²SCAN+rVV10": {"on_each_member's_sign": {"agree": 6, "disagree": 0}, "on_each_pair's_order": {"agree": 14, "disagree": 0, "too_close_to_tell": 1}, "mean_difference": -0.095, "mean_absolute_difference_as_percent_of_the_mean_size": 4.0, "mean_absolute_difference_in_changes_between_members_as_percent_of_their_mean_size": 5.8}, "PBE0-D3(BJ) against r²SCAN+rVV10": {"on_each_member's_sign": {"agree": 6, "disagree": 0}, "on_each_pair's_order": {"agree": 14, "disagree": 0, "too_close_to_tell": 1}, "mean_difference": 0.0717, "mean_absolute_difference_as_percent_of_the_mean_size": 3.2, "mean_absolute_difference_in_changes_between_members_as_percent_of_their_mean_size": 11.9}}}, {"quantity": "a typical energy of reaction, in eV", "methods_and_checks": ["Plane-wave PAW DFT in VASP 6.6.1, at Γ, in periodic amorphous cells with no surface, which a learned potential quenched or annealed and DFT relaxed. The learned potential PET-MAD searched the bonds, and r²SCAN+rVV10 repeated a few. The other methods are single points at its structures. A molecule H–Y splits across a bond M–X, to give M–Y and X–H. It reacts, with no second one to help it, and energies have no zero-point term. A top is a path's highest saddle, and its barrier counts from the lowest minimum found before it, inside the film. A lowest value is among the few bonds that DFT repeated, and a typical one is a mean over about three near the potential's median. Energies over the free gas include the strain of making room in a cell of fixed volume, which a surface would spare, and which can outweigh the bonds' own energies in a dense film or for a large molecule. At a metal, Y usually ends among several cations, of which M is only one and needn't be the nearest, so a film's different bonds can give much the same products. In a silicate X may have no second Si, so that the reaction there cuts no bridge between two Si. These reactions missed our thin check against measurements: the lowest energies of reaction were about 1.1 eV (530%) too low, the measured ones lay between our lowest and typical ones, and one of three orders was wrong. In small molecules all four functionals put such tops about 0.2 eV (15%) under CCSD(T)'s, so their agreement doesn't bound the error. A typical value is also unsure by about 0.2 eV (11 to 27%), from the choice of bonds. In films with a metal, a harder search moved values by up to 0.4 eV (about half their size), and a large molecule's typical ones by far more."], "members": [{"member": "H₂", "note": "It's over 3 bonds. M and X stay bonded at 3 of them.", "r²SCAN+rVV10": -0.76, "r²SCAN": -0.67, "rev-vdW-DF2": -0.61, "PBE0-D3(BJ)": -0.92}, {"member": "NH₃", "note": "It's over 3 bonds. M and X stay bonded at 3 of them.", "r²SCAN+rVV10": 1.11, "r²SCAN": 1.39, "rev-vdW-DF2": 1.19, "PBE0-D3(BJ)": 1.0}, {"member": "H₂O", "note": "It's over 3 bonds. M and X stay bonded at 3 of them.", "r²SCAN+rVV10": 0.57, "r²SCAN": 0.79, "rev-vdW-DF2": 0.67, "PBE0-D3(BJ)": 0.56}, {"member": "HF", "note": "It's over 3 bonds. M and X stay bonded at 3 of them.", "r²SCAN+rVV10": 0.1, "r²SCAN": 0.28, "rev-vdW-DF2": 0.26, "PBE0-D3(BJ)": 0.22}, {"member": "HCl", "note": "It's over 3 bonds. M and X stay bonded at 3 of them.", "r²SCAN+rVV10": 1.14, "r²SCAN": 1.46, "rev-vdW-DF2": 1.15, "PBE0-D3(BJ)": 1.03}, {"member": "HBr", "note": "It's over 3 bonds. The potential found a path of this reaction's own at only 13 of 24 random bonds. M and X stay bonded at 3 of them.", "r²SCAN+rVV10": 1.23, "r²SCAN": 1.61, "rev-vdW-DF2": 1.23, "PBE0-D3(BJ)": 1.12}], "agreement": {"margin": 0.1, "all methods": {"on_each_member's_sign": {"agree": 5, "disagree": 0, "too_close_to_tell": 1}, "on_each_pair's_order": {"agree": 12, "disagree": 0, "too_close_to_tell": 3}}, "r²SCAN against r²SCAN+rVV10": {"on_each_member's_sign": {"agree": 5, "disagree": 0, "too_close_to_tell": 1}, "on_each_pair's_order": {"agree": 13, "disagree": 0, "too_close_to_tell": 2}, "mean_difference": 0.245, "mean_absolute_difference_as_percent_of_the_mean_size": 29.9, "mean_absolute_difference_in_changes_between_members_as_percent_of_their_mean_size": 14.2}, "rev-vdW-DF2 against r²SCAN+rVV10": {"on_each_member's_sign": {"agree": 5, "disagree": 0, "too_close_to_tell": 1}, "on_each_pair's_order": {"agree": 12, "disagree": 0, "too_close_to_tell": 3}, "mean_difference": 0.0833, "mean_absolute_difference_as_percent_of_the_mean_size": 10.2, "mean_absolute_difference_in_changes_between_members_as_percent_of_their_mean_size": 9.1}, "PBE0-D3(BJ) against r²SCAN+rVV10": {"on_each_member's_sign": {"agree": 5, "disagree": 0, "too_close_to_tell": 1}, "on_each_pair's_order": {"agree": 13, "disagree": 0, "too_close_to_tell": 2}, "mean_difference": -0.0633, "mean_absolute_difference_as_percent_of_the_mean_size": 12.6, "mean_absolute_difference_in_changes_between_members_as_percent_of_their_mean_size": 12.5}}}]}